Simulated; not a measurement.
{"formula": "Ba4MnSn3O12", "space_group": "Im-3m", "property": "magnetic ground state among collinear orders", "method": {"name": "r²SCAN+U (U = 1.7 eV on Mn)", "program": "dft", "known_error": "On oxides and halides with a U in our tests, it told rightly whether a magnet has a net moment or is an antiferromagnet in 158 of 184, missed measured ordered moments by 0.3 μB on average, and gave an order to 10 of 11 that really have none. Its competing phases and elements may have used one too. Put on one zero, their energies agreed within 0.13 meV per atom in nine of ten, but about one magnetic run in fifty ended in another state."}, "notes": ["The moments are spins alone, and a site's is that within a sphere whose radius is about 0.4 of its atom's shortest bond.", "The values with spin–orbit coupling rest on a further run, with no atom moved and the spins started along c. All the others leave it out.", "In our tests on oxides, the gap in r²SCAN with a U missed measured ones by 0.5 eV on average, and was about as often too wide as too narrow."], "caution": "Some of these results are doubtful; see the notes after them.", "structure": {"cell": {"a": 8.154}, "sites": [["Ba", "8c", 0.25, 0.25, 0.25], ["Mn", "2a", 0, 0, 0], ["Sn", "6b", 0, 0.5, 0.5], ["O", "12d", 0.25, 0, 0.5], ["O", "12e", 0.2413, 0, 0]], "relaxed_in": "r²SCAN+U (U = 1.7 eV on Mn)", "starting_structure": "a calculated one from the Alexandria database"}, "values": {"magnetic_order": "ferromagnetic", "kind_of_order_is_decided_in_this_method": false, "net_moment_μB_per_formula_unit": 3.0, "magnetisation_T": 0.13, "site_moments_μB": {"Mn": 2.73}, "with_spin_orbit": {"sizes_of_spin_moments_μB": {"Mn": 2.73}, "net_spin_moment_μB_per_formula_unit": 3.0}, "without_it_on_the_same_k_points": {"sizes_of_spin_moments_μB": {"Mn": 2.73}, "net_spin_moment_μB_per_formula_unit": 3.0}, "list_of_orders": [{"order": "spins opposed in half of the Mn–Mn pairs at 7.06 Å", "energy_meV_per_magnetic_atom": -0.2}, {"order": "parallel spins", "energy_meV_per_magnetic_atom": 0}, {"order": "spins opposed in all of the Mn–Mn pairs at 7.06 Å", "energy_meV_per_magnetic_atom": 1.4}, {"order": "no moments", "energy_meV_per_magnetic_atom": 3541}]}, "ground_state": {"method": "r²SCAN+U", "program": "dft", "energy_above_hull_meV_per_atom": 41}, "notes_on_the_results": {"notes": ["By their coarse meshes of k-points, the list's energies can be several meV off.", "The magnetic order is undecided, since the lowest states are too close to rank with confidence. One of them has opposed spins and no net moment, and the values are for another. The spins lie 7.1 Å or more apart and hardly couple, so they would be paramagnetic at all but the lowest temperatures.", "No state is clearly lower than this one, of those found from four collinear starts. The list's distances and energies, per Mn, are from rougher runs with fewer k-points, on the structure relaxed from parallel spins. With the full k-points, and relaxed only where that promised a gain, the best other state lies 0.1 meV per Mn lower. That is so slight that parallel spins are shown by convention. The gap depends on the order: in r²SCAN+U and on the same k-points, another state, with opposed spins and no net moment, has a gap that is 0.14 eV wider. In the list, the state at +3541 is a metal."]}}